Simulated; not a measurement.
{"formula": "Pd3RhTe6", "space_group": "R3", "property": "orbital make-up of the electronic states", "method": {"name": "r²SCAN, with Löwdin's projections of the states", "program": "our DFT code", "known_error": "In our tests on 61 crystals, our DFT code and VASP agreed within 0.05 eV on a centre and 1 point on a share nine times in ten, but another choice of orbitals often changes a share by 10 to 60% of itself, and typically moves a centre by 0.1 eV, or by 0.3 for an early metal's d and 0.7 for a metal's p."}, "notes": ["Our DFT code projects the states on free atoms' orbitals, made orthogonal by Löwdin's method, and our own script averages over energy, so counts and shares are approximate.", "A shell's centre is the mean energy of the middle 80% of its filled states, over all its element's atoms, and its marks are the means around their 10% and 90% points. Its count includes its share of the bonds, so a formally empty shell has one too.", "Energies are from the Fermi level, and states are counted down to −12 eV, or −17 for Te 5s and Te 5p. A shell may have gaps between its marks, so its centre is a mean and needn't be a level. Weight in a distant band can pull a mark far out, and the centre too.", "Densities of states are of both spins, and are converged to about 5%, except beside narrow peaks and in dips. Those at the Fermi level are averaged over about 0.1 eV, so beside a steep edge they take in its tail.", "The rest of the states lies in shells that aren't named, such as most elements' outer s, or in no orbital, as between the atoms. Most metals' empty p shells aren't projected on, so their neighbours' counts and shares take in part of that weight.", "These states are calculated without spin–orbit coupling, which would split Te 5p."], "structure": {"cell": {"a": 6.941, "c": 17.623}, "sites": [["Pd", "3a", 0, 0, 0], ["Pd", "3a", 0, 0, 0.1968], ["Pd", "3a", 0, 0, 0.4969], ["Rh", "3a", 0, 0, 0.6954], ["Te", "9b", 0.0014, 0.6999, 0.5981], ["Te", "9b", 0.0277, 0.3545, 0.7629]], "relaxed_in": "r²SCAN", "starting_structure": "a calculated one from the Alexandria database"}, "values": {"filled_shells": {"Pd 4d": {"electrons_per_atom": 9.2, "centre_eV": -3.57, "lower_mark_eV": -5.2, "upper_mark_eV": -1.9}, "Rh 4d": {"electrons_per_atom": 8.4, "centre_eV": -2.75, "lower_mark_eV": -5.0, "upper_mark_eV": -1.1}, "Te 5s": {"electrons_per_atom": 1.8, "centre_eV": -11.71, "lower_mark_eV": -12.7, "upper_mark_eV": -7.0}, "Te 5p": {"electrons_per_atom": 4.1, "centre_eV": -3.42, "lower_mark_eV": -5.7, "upper_mark_eV": -0.7}}, "states_at_the_fermi_level_per_eV_per_atom": 0.56, "mean_states_per_eV_per_atom_in_ranges_from_the_fermi_level": {"−1.5 to 0 eV": 0.59, "−0.3 to 0 eV": 0.61, "0 to 0.3 eV": 0.46, "0 to 1.5 eV": 0.51}, "shares_at_the_fermi_level_percent": {"Te 5p": 62, "Pd 4d": 21, "Rh 4d": 9, "Te 5s": 5, "the rest": 4}, "states_at_the_fermi_level_per_eV_per_atom_of_its_element": {"Pd 4d": 0.38, "Rh 4d": 0.49, "Te 5s": 0.046, "Te 5p": 0.57}}, "ground_state": {"method": "r²SCAN", "program": "our DFT code", "energy_above_hull_meV_per_atom": 65, "magnetic_order": "none"}, "notes_on_the_results": {"notes": ["Within 1.5 eV of the Fermi level the density of states, per eV and atom and averaged over about 0.1 eV, is highest (0.77) at the lower end of that range. Within 1.5 eV of the Fermi level it is lowest (0.42) at +0.20 eV."]}, "run_times": {"this_property": ["Our DFT code, r²SCAN single point with density of states (10 atoms, 6×6×6 k-mesh, 12×12×12 k-mesh for the density of states): 61 s on 16 vCPUs (AMD EPYC)."]}}